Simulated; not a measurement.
{"formula": "Tl2TbHoSe4", "space_group": "P2/m", "property": "refractive index and optical absorption", "method": {"name": "r²SCAN+rVV10 by independent particles, moved to HSE06's gap, without excitons, local fields, phonons or spin–orbit coupling", "program": "our DFT code", "known_error": "We have no test with 4f electrons held in the core, and in our tests on 54 other crystals with direct gaps over 1.2 eV, it missed the refractive index measured below the gap by 3% on average."}, "notes": ["If p, d or f levels of Tl form a band edge, spin–orbit coupling mixes them, which can brighten a weak or forbidden transition, though not one that parity forbids, and can shrink the spread between polarisations. The 4f electrons of Tb and Ho are held in the core, so every transition from or to them is missing, and the real crystal can absorb light below these onsets.", "The onsets share the error of HSE06's gap. In our tests on six semiconductors with 4f electrons in the core, HSE06's gap was narrower than the measured one, mostly an edge of absorption, by 0.35 eV on average and by up to 0.6.", "Coordinates of k are in the reciprocal axes of the conventional cell.", "The remaining notes are on the crystal's structure and ground state.", "Tb and Ho are calculated as trivalent, with their 4f electrons held in the core, so those moments and levels are left out. Their PAW files are pslibrary's, regenerated with an added f projector that was set by agreement with VASP.", "The gap in r²SCAN+rVV10 is typically 20 to 30% too narrow, by our tests.", "The ground state's values with spin–orbit coupling are our DFT code's without it, plus the changes that VASP finds in r²SCAN, since our DFT code can't add it with our PAW files that hold 4f electrons in the core."], "caution": "Some of these results are doubtful; see the notes after them.", "structure": {"cell": {"a": 7.15, "b": 4.128, "c": 8.055, "beta": 107.21}, "sites": [["Tl", "1a", 0, 0, 0], ["Tl", "1e", 0.5, 0.5, 0], ["Tb", "1f", 0, 0.5, 0.5], ["Ho", "1g", 0.5, 0, 0.5], ["Se", "2m", 0.2376, 0, 0.7063], ["Se", "2n", 0.267, 0.5, 0.2947]], "relaxed_in": "r²SCAN+rVV10", "starting_structure": "a calculated one from the Alexandria database"}, "values": {"refractive_index_at_long_wavelengths": 2.73, "electronic_permittivity": 7.46, "refractive_index_at_589_nm": 2.98, "refractive_index_at_589_nm_by_polarisation": {"along b": 2.94, "along a": 2.94, "perpendicular to the ab plane": 3.06}, "birefringence_at_long_wavelengths": 0.094, "birefringence_at_589_nm": 0.121, "abbe_number": null, "onset_of_direct_absorption_at_1_per_μm_eV": 2.9, "onset_above_band_gap_eV": 1.18, "onset_of_direct_absorption_at_10_per_μm_eV": 3.45, "direct_absorption_at_589_nm_per_μm": 0, "efficiency_of_an_ideal_solar_cell_0.5_μm_thick_by_direct_absorption_percent": 3.6}, "ground_state": {"method": "r²SCAN+rVV10", "program": "our DFT code", "energy_above_hull_meV_per_atom": 0, "magnetic_order_without_4f_moments": "none"}, "notes_on_the_results": {"notes": ["Every transition is moved up by 0.32 eV, which makes the least direct gap 1.81 eV, as in HSE06. The band gap in HSE06 is 1.72 eV, and without phonons nothing is absorbed between the two.", "The transition across r²SCAN+rVV10's least direct gap, at the zone-boundary point k = (0, 0, 0.5), is forbidden or nearly so: its Kane energy 2|p|²/m is under 0.01 eV. The first transition at that point whose mean Kane energy is 1 eV or more lies 0.84 eV higher.", "Direct absorption that is under 1 per μm, but can still matter in a thick piece, begins at the least direct gap of 1.81 eV.", "Some polarisation reaches 1 per μm at 2.86 eV, and at 2.95 eV all of them do, a spread of 0.08 eV. The first polarisation lies nearly perpendicular to the ab plane and the last along b, 90° apart.", "Up to 9 eV, the mean ε₂, smoothed by 0.1 eV, has peaks of 15 at 4.0 eV, 16 at 4.6 eV and 3.5 at 8.1 eV.", "The mean index rises by 0.2303 from 656 to 486 nm, for an Abbe number of 8.6, which doesn't count, since the crystal absorbs at or near those wavelengths.", "Sunlight (AM1.5G) offers 22.0 mA/cm² above the band gap of 1.72 eV, of which a film 500 nm thick on a mirror, with no reflection at its front, absorbs 2.9 by direct transitions. With only the radiative loss of a perfect absorber with that gap, a film's efficiency would be 3.6%.", "Spin–orbit coupling, which is left out, narrows the least direct gap by an estimated 0.05 eV, and may move the onsets by as much."]}, "run_times": {"this_property": ["Our DFT code, HSE06 single point with band energies (8 atoms, 72 k-points, bands at 3 k-points): 3.4 min on 16 vCPUs (Intel Xeon).", "Our DFT code, r²SCAN+rVV10 single point with independent-particle optics (8 atoms, 72 k-points, 36-point k-mesh for the optics, 107 bands, k·p interpolation between the k-points): 1.7 min on 4 vCPUs (Intel Xeon).", "Our DFT code, r²SCAN+rVV10 single point with independent-particle optics (8 atoms, 72 k-points, 1 k-point for the optics, 23 empty bands): 36 s on 4 vCPUs (Intel Xeon).", "Together these used 63 vCPU-minutes."]}}